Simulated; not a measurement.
{"formula": "CaGe3", "space_group": "I4/mmm", "property": "relaxed structure and formation energy", "method": {"name": "r²SCAN", "program": "dft", "known_error": "On alloys and other crystals with few anions or none in our tests, it missed measured formation enthalpies by 0.05 eV per atom and volumes by 1.5% on average. Its competing phases and elements may have used one too. Put on one zero, their energies agreed within 0.13 meV per atom in nine of ten, but about one magnetic run in fifty ended in another state."}, "notes": ["A learned potential took the relaxation's first steps, and DFT finished it. No distortion of lower symmetry was looked for, except any that an order of spins or orbitals brings, so the crystal may be unstable against one.", "The hull is built from a list of measured and predicted phases of these elements, in the same method. Most of those were relaxed by a learned potential and then loosely by DFT, which in a few left the potential's cell as it was.", "The states at the Fermi level are averaged over about 0.1 eV.", "A label such as Ca1 counts that element's sites, in the structure's order.", "The formation energy is relative to fcc Ca and diamond Ge."], "caution": "Some of these results are doubtful; see the notes after them.", "structure": {"cell": {"a": 7.673, "c": 11.296}, "sites": [["Ca", "4d", 0, 0.5, 0.25], ["Ca", "4e", 0, 0, 0.1671], ["Ge", "8i", 0.3337, 0, 0], ["Ge", "16m", 0.1822, 0.1822, 0.3862]], "relaxed_in": "r²SCAN", "before_relaxation": {"source": "a calculated one from the Materials Project", "space_group": "I4/mmm", "cell": {"a": 7.723, "c": 11.47}, "sites": [["Ca", "4d", 0, 0.5, 0.25], ["Ca", "4e", 0, 0, 0.1662], ["Ge", "8i", 0.331, 0, 0], ["Ge", "16m", 0.1827, 0.1827, 0.3832]]}}, "values": {"formation_energy_eV_per_atom": -0.256, "energy_above_hull_meV_per_atom": 164, "cohesive_energy_eV_per_atom": 3.69, "band_gap_eV": 0.0, "states_at_fermi_level_per_eV_per_atom": 0.37, "unenhanced_sommerfeld_coefficient_mJ_per_K2_per_mol_of_atoms": 0.88, "density_g_per_cm3": 5.15, "volume_Å3_per_atom": 20.78, "magnetic_order": "none", "dimensions_of_bonding": 3, "is_polar": false, "nearest_neighbours_Å": {"Ge–Ge": 2.55, "Ca–Ge": 3.1}, "neighbours": {"Ca1": "12 Ge (4 at 3.10 and 8 at 3.20 Å)", "Ca2": "12 Ge (4 at 3.17, 4 at 3.18 and 4 at 3.50 Å) and 1 Ca at 3.78 Å", "Ge1": "5 Ge (1 at 2.55 and 4 at 2.76 Å) and 4 Ca (2 at 3.10 and 2 at 3.18 Å)", "Ge2": "5 Ge (1 at 2.57, 2 at 2.76 and 2 at 2.80 Å) and 4 Ca (1 at 3.17, 2 at 3.20 and 1 at 3.50 Å) [1 more Ge at 3.41 Å]"}, "lowest_mixture_of_other_formulas": [{"formula": "CaGe2", "space_group": "R-3m", "share_of_atoms": 0.75, "formation_energy_eV_per_atom": -0.56, "structure_is_from": "the Materials Project"}, {"formula": "Ge", "share_of_atoms": 0.25}], "energy_above_that_mixture_meV_per_atom": 164}, "measured": ["The measured Debye temperature is 330 K, from the heat capacity (quoted by Castillo Rojas, thesis, 2016).", "The measured electron–phonon coupling is 0.72, by McMillan's formula from the critical temperature, from the heat capacity (assessed by Castillo Rojas, thesis, 2016).", "The measured superconducting critical temperature is 6.8 K, on a sample synthesised at high pressure (Schnelle et al., Inorganic Chemistry, 2012).", "The measured Sommerfeld coefficient is 6.31 mJ/K² per mole of formula units, from the heat capacity (quoted by Castillo Rojas, thesis, 2016).", "Measured: Sommerfeld coefficient 1.58 mJ/(K² mol of atoms) (from the heat capacity)."], "notes_on_the_results": {"notes": ["Learned potentials relaxed some other structures of this formula and put them higher, and DFT didn't calculate them, so one may still be lower. The nearest is in space group P6_3/mmc, and is estimated to lie about 35 meV per atom higher.", "The relaxed crystal is itself among the listed phases, one from the Materials Project, and the Materials Project or the COD lists a sample in its space group.", "No moments survive from a start with parallel spins."]}, "run_times": {"relaxation_and_ground_state": ["The learned potential PET-MAD, first guess at the structure, which DFT may not use (16 atoms): 16 s on 4 vCPUs (Intel Xeon).", "r²SCAN single point, 3 runs (16 atoms): from 11 s (3×3×3 k-mesh, spin-polarised) to 22 s (5×5×5 k-mesh, spin-polarised, light settings) on 4 vCPUs (AMD EPYC), summing to 44 s.", "r²SCAN single point (16 atoms, 7×7×7 k-mesh): 12 s on 16 vCPUs (AMD EPYC).", "r²SCAN relaxation, 2 runs (16 atoms, 5 steps): 11 s (5×5×5 k-mesh) and 16 s (7×7×7 k-mesh) on 16 vCPUs (AMD EPYC).", "r²SCAN single point with band energies (16 atoms, 5×5×5 k-mesh, bands at 66 k-points): 16 s on 16 vCPUs (AMD EPYC).", "Together these used 19 vCPU-minutes."]}}